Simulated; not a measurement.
{"fragment": "Si", "formula": "Si", "face": "Mo(321)", "about": "Part of a network of reactions for the thermal atomic layer deposition of Mo on itself. The slab was cut from the crystal at rev-vdW-DF2's lattice (a = 3.149 Å), and is 8.2 Å thick, with its lowest 45% of atoms held. It has narrow (110) terraces, between close-packed steps. In rev-vdW-DF2's tests of this slab with Cl, CO and an adatom, a finer k-mesh than the energies' moved an energy of adsorption by up to 0.02 eV (0.9%), a wider cell (where the site was the same) by 0.010 eV (0.5%), and more held layers by 0.007 eV (0.4%), where the percentages are of those energies' mean size.", "method": "Plane-wave PAW DFT. rev-vdW-DF2 made the structures and vibrations, from starts that learned potentials proposed, and r²SCAN+rVV10, optB88-vdW and RPBE are single points on those structures. optB88-vdW is close kin to rev-vdW-DF2, so their agreement shows little, and RPBE has no dispersion, so it binds large fragments too weakly. A star marks what is adsorbed. Each fragment is alone in its cell on a clean face, where a film that grows is crowded and rough. Energies are electronic, with no zero-point energy unless they say so. The slab is Mo66, with its lowest 30 atoms held, in a cell of 1.11 nm² by 22.5 Å, with a dipole correction. Its k-mesh is 2×2 shifted for structures and 3×3 for energies, which are extrapolated from a Gaussian smearing of 0.2 eV. Each energy had a search for lower electronic states. rev-vdW-DF2's also tested for a magnet, and the other methods have spin only where it found one. Free molecules and solids were relaxed in rev-vdW-DF2 too, in cells and meshes of their own, and each method has one cutoff for them and the slab. Atoms count as bonded within 1.22 times the sum of their covalent radii plus 0.1 Å, and hollows of different stacking aren't told apart. Wavenumbers are with the slab held still, so by the reduced mass the stretch of a bond to one of its atoms is too low, by up to about half where that atom is much the lighter.", "search": "The learned potential PET-MAD relaxed 32 starts, which were made by docking it at random sites. Another learned potential relaxed 48 more starts. DFT relaxed 2 of the proposed structures.", "known_errors": ["Against 9 binding energies of H, O and small molecules on Ru, Rh and Ir, derived from measurements, the mean absolute error was 0.33 eV (29% of the mean size) in rev-vdW-DF2, 0.49 (43%) in r²SCAN+rVV10, 0.33 (29%) in optB88-vdW and 0.29 (25%) in RPBE. In rev-vdW-DF2, all of them were too strong. RPBE's error is mostly that of NH₃ and two alkanes, which it binds too weakly or not at all. In rev-vdW-DF2, 7 differences between them of over 0.2 eV (0.61 on average) were 25% off, and 100% had the right sign. So rev-vdW-DF2 missed our pass mark (0.2 eV and 25%, with differences under 50% off and 85% right in sign). Trends between faces are barely tested. No measured case had a halogen, a precursor or a large ligand, or was on Mo or a compound.", "No measured case had B, Si, P, a bare cluster or a C–C scission, and the error in an energy of formation grows with each atom.", "A random 75 early fragments were searched again, about three times as hard and from another seed. In rev-vdW-DF2 that found a state over 0.1 eV lower (3% of a mean formation energy) in 6 of them, by at most 0.8 eV. The larger ones among them had had about 50 to 65 starts on PET-MAD, where later ones have 112."], "formation_energy_eV": {"reaction": "SiH4(g) → Si* + 2 H2(g)", "rev-vdW-DF2": -1.8, "r²SCAN+rVV10": -1.89, "optB88-vdW": -1.64, "RPBE": -1.51, "range": "0.38 eV, 22% of their mean size (0.25 eV without RPBE)", "signs": "agree"}, "in_rev-vdW-DF2": {"bonded": "Si to 6 Mo", "bonds_to_the_slab_Å": {"Si1–Mo(s)": [2.51, 2.55, 2.6, 2.76, 3.04, 3.06]}, "bader_charge_e": -0.41, "work_function_eV": {"clean": 4.45, "with_it": 4.55}, "d_band_centre_of_the_bonded_atoms_when_clean_eV": -0.2, "largest_move_of_a_slab_atom_Å": 0.15, "wavenumbers_cm-1": "158 248 292", "poses_and_their_eV_above_it_on_the_structures_mesh": [["Si to 6 Mo", 0.0], ["Si to 4 Mo", 0.98]], "structure_Å": "Si1 0.00 0.00 0.67; Mo(s) 1.02 -1.51 -1.40; Mo(s) -1.05 0.38 -1.58; Mo(s) -0.06 2.75 -0.68; Mo(s) 1.96 0.91 -0.69; Mo(s) -1.00 -2.31 0.04; Mo(s) -2.95 -0.40 0.03"}, "run_times": ["a search for a fragment's poses with the learned potential PET-MAD (67 atoms): 41 s on 16 vCPUs (AMD EPYC).", "relaxations with a learned potential, and not DFT (67 atoms): 4 s on one shared H100.", "rev-vdW-DF2 relaxation of a slab, 3 runs (66 to 67 atoms): 29 to 67 s each on 16 vCPUs (AMD EPYC, Intel Xeon).", "rev-vdW-DF2 single point on a slab, with a search for lower electronic states, 3 runs (66 to 67 atoms): 15 to 429 s each on 16 vCPUs (AMD EPYC, Intel Xeon).", "r²SCAN+rVV10 single point on a slab, with a search for lower electronic states, 2 runs (66 to 67 atoms): 109 to 186 s each on 16 vCPUs (AMD EPYC, Intel Xeon).", "optB88-vdW single point on a slab, with a search for lower electronic states, 2 runs (66 to 67 atoms): 31 to 118 s each on 16 vCPUs (AMD EPYC, Intel Xeon).", "RPBE single point on a slab, with a search for lower electronic states, 2 runs (66 to 67 atoms): 29 to 54 s each on 16 vCPUs (AMD EPYC, Intel Xeon).", "rev-vdW-DF2 force constants of an adsorbate by finite differences in the DFT code (67 atoms): 110 s on 16 vCPUs (Intel Xeon)."]}